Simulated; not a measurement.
{"material": "amorphous Ge₄₄Te₅₆", "family": "infrared chalcogenide glasses", "design": {"base": "Te", "second": "Ge", "second_percent": 44, "third": null, "third_percent": 0, "fourth": null, "fourth_percent": 0}, "nominal_atomic_percent": {"Ge": 44.0, "Te": 56.0}, "method": "One cell of this glass, which learned potentials quenched from the melt and DFT then relaxed. One cell's values scatter about the glass's. The melts were cooled under a load, which was chosen to bring six trial glasses near their measured densities. So fast a quench leaves more disorder than a real glass has, and the composition may really crystallise or unmix. VASP then calculated the cells in r²SCAN+rVV10 at one k-point, without spin. A cell counts as relaxed if no force is over 0.15 eV/Å. A learned potential proposes how the ions follow a strain or a field, and directions in which it slides are pinned. That can leave one cell's modulus a fifth too high. The moduli are Voigt's averages, an upper bound. Neighbours are counted within 0.4 Å of the sum of their covalent radii but not across four-membered rings, and their means are over the atoms. The mean bond length averages each kind of bond's median. The formation energy is from the elements' crystals and molecules, whose runs had their own cutoff and k-meshes, with no correction. The electrons' responses are plain r²SCAN's. The spectrum is of independent electrons on a finer mesh, with the empty bands raised by HSE06's shift. Tauc's line is fitted where α is 100,000 to 400,000 per cm. The index is at 1550 nm, from that spectrum alone. The index leaves out the defects' absorption, below the Tauc gap or under 0.25 eV in r²SCAN. A nearly gapless cell's index can be a fifth from the others'.", "check_against_measurements": {"summary": "Against measurements on chalcogenide films and glasses, this method's mean error, and its root-mean-square error in a change, were: density 3% low and 4% (32 cases, and 1 with no value); Young's modulus 14% low and 20% (32 cases); index 7% high and 11% (18 cases); dielectric constant κ 4% high and 24% (8 cases, and 2 with no value); Tauc gap 22% low and 29% (27 cases). Over amorphous materials of all sorts, they were 1% high and 2% for 50 bond lengths, and 1% high and 13% for 53 coordination numbers. Between like materials the Tauc gap did no better than predicting no change. There were too few cases to judge dielectric constant κ. No formation energy or thermal conductivity was compared.", "properties": {"density": {"bar": "met", "least_change_taken_as_resolved": "10%"}, "Young's modulus": {"bar": "missed, with an error in a change of 20%, against a bar of 13% and 44% for predicting no change", "least_change_taken_as_resolved": "22%"}, "refractive index": {"bar": "missed, with an error in a change of 11%, against a bar of 3.5% and 22% for predicting no change", "least_change_taken_as_resolved": "13%"}, "mean bond length": {"bar": "missed, with an error in a change of 2.7% among films, against a bar of 2% and 22% for predicting no change", "least_change_taken_as_resolved": "4%"}, "mean coordination number": {"bar": "missed, with an error in a change of 13% (15% among films), against a bar of 10% and 69% for predicting no change", "least_change_taken_as_resolved": "17%"}}, "failed": {"Tauc gap, between like materials": "an error in a change of 29%, against a bar of 9% and 24% for predicting no change"}}, "atoms_in_the_cell": {"Ge": 44, "Te": 56}, "density_g_per_cm3": 5.713, "youngs_modulus_gpa": 32.494, "mean_coordination": 3.0, "mean_bond_length_angstrom": 2.768, "formation_energy_ev_per_atom": 0.057, "bulk_modulus_gpa": 22.869, "shear_modulus_gpa": 12.862, "failures": [], "structure_from_the_learned_potential": {"cubic_cell_side_angstrom": 14.393, "positions_angstrom": {"Ge": [[13.578, 7.317, 6.144], [11.754, 3.944, 6.181], [5.89, 10.332, 10.016], [13.482, 12.258, 10.398], [6.357, 7.219, 4.714], [11.963, 12.58, 12.691], [8.627, 7.921, 10.826], [8.346, 11.798, 12.668], [5.365, 14.291, 10.314], [10.512, 6.254, 10.917], [0.373, 0.984, 2.497], [12.93, 5.935, 13.294], [8.6, 3.918, 0.231], [2.751, 12.729, 9.391], [5.267, 7.158, 12.412], [1.788, 9.627, 11.364], [10.1, 8.042, 6.342], [0.545, 12.9, 3.07], [3.592, 5.085, 6.191], [0.997, 9.739, 1.154], [6.804, 3.223, 6.356], [9.823, 9.818, 3.635], [1.602, 13.061, 13.115], [11.207, 12.136, 0.811], [10.398, 1.61, 6.54], [1.208, 4.285, 6.636], [9.957, 11.501, 8.468], [5.368, 6.383, 2.543], [11.145, 1.341, 10.184], [11.469, 9.046, 13.903], [6.266, 12.841, 6.438], [7.317, 13.88, 2.132], [1.979, 6.194, 0.518], [9.6, 4.685, 4.227], [0.71, 2.864, 12.854], [4.249, 3.521, 11.86], [11.053, 11.792, 4.729], [2.945, 0.385, 7.523], [5.821, 0.894, 13.741], [3.269, 2.739, 1.347], [5.983, 6.783, 8.671], [3.525, 10.731, 3.934], [14.183, 5.361, 9.9], [11.676, 1.771, 13.855]], "Te": [[3.309, 8.666, 14.274], [7.237, 5.618, 11.041], [1.156, 6.706, 8.06], [7.575, 12.706, 10.211], [12.475, 3.388, 11.911], [12.985, 11.095, 2.551], [8.891, 12.959, 6.35], [11.828, 13.529, 8.621], [2.584, 2.44, 9.239], [6.728, 1.941, 11.529], [13.003, 7.521, 11.064], [0.71, 3.694, 1.056], [4.925, 3.654, 4.409], [9.2, 2.526, 8.759], [0.909, 10.714, 8.94], [10.314, 6.564, 13.605], [9.906, 0.305, 12.54], [9.978, 13.814, 2.459], [14.173, 0.693, 6.261], [13.804, 4.906, 4.653], [12.525, 1.174, 3.973], [10.632, 10.44, 11.589], [3.661, 11.609, 11.791], [10.954, 3.245, 1.439], [4.056, 7.975, 10.149], [6.073, 12.765, 0.032], [11.871, 10.158, 6.894], [13.469, 2.869, 8.123], [5.297, 9.129, 1.833], [1.266, 11.909, 5.366], [14.337, 10.823, 13.136], [4.728, 4.666, 14.364], [11.138, 7.59, 3.852], [2.617, 12.073, 1.653], [8.188, 5.745, 2.141], [2.552, 6.368, 3.234], [9.384, 10.14, 1.034], [4.659, 11.103, 7.56], [13.873, 7.299, 1.012], [4.668, 4.216, 8.504], [5.647, 0.722, 7.65], [13.624, 0.144, 0.146], [1.444, 8.849, 4.01], [7.326, 9.671, 4.554], [5.435, 13.347, 4.003], [4.38, 7.654, 6.37], [1.67, 5.248, 11.894], [8.576, 2.108, 4.559], [8.022, 5.798, 6.182], [3.239, 1.326, 13.324], [7.813, 8.933, 8.523], [0.729, 14.325, 10.768], [7.196, 9.187, 12.645], [11.542, 6.174, 7.702], [2.184, 1.783, 5.186], [6.77, 2.055, 1.492]]}}, "structure_relaxed_by_dft": {"cubic_cell_side_angstrom": 14.432, "positions_angstrom": {"Ge": [[13.699, 7.285, 6.117], [11.894, 3.877, 6.381], [5.849, 10.338, 10.047], [13.425, 12.335, 10.35], [6.425, 7.174, 4.77], [12.042, 12.64, 12.905], [8.742, 8.164, 10.818], [8.364, 11.899, 12.665], [5.427, 14.336, 10.399], [10.557, 6.396, 10.869], [14.422, 0.965, 2.743], [12.886, 6.05, 13.276], [8.492, 3.773, 0.2], [2.814, 12.733, 9.41], [5.425, 7.057, 12.407], [1.876, 9.704, 11.379], [10.154, 8.059, 6.327], [0.519, 12.914, 3.04], [3.576, 5.115, 6.249], [1.107, 9.739, 1.002], [6.904, 3.244, 6.281], [9.805, 9.718, 3.588], [1.602, 13.122, 13.005], [11.314, 12.157, 0.938], [10.369, 1.732, 6.556], [1.223, 4.183, 6.812], [9.917, 11.465, 8.323], [5.349, 6.062, 2.765], [11.319, 1.441, 10.031], [11.393, 9.157, 13.981], [6.176, 12.852, 6.491], [7.278, 13.775, 2.321], [2.07, 6.215, 0.498], [9.633, 4.843, 4.013], [0.743, 3.054, 12.89], [4.254, 3.552, 11.806], [11.119, 11.664, 4.697], [3.027, 0.46, 7.649], [5.801, 0.86, 13.805], [3.212, 2.58, 1.343], [6.071, 6.813, 8.636], [3.657, 10.733, 3.75], [14.257, 5.55, 9.919], [11.691, 1.884, 13.845]], "Te": [[3.382, 8.694, 14.226], [7.437, 5.702, 10.969], [1.201, 6.863, 8.04], [7.619, 12.718, 10.179], [12.503, 3.51, 11.872], [13.042, 10.988, 2.617], [8.824, 12.869, 6.206], [11.783, 13.547, 8.511], [2.62, 2.53, 9.375], [6.772, 1.995, 11.617], [13.067, 7.714, 11.16], [0.759, 3.74, 1.104], [4.961, 3.76, 4.378], [9.272, 2.722, 8.816], [0.921, 10.763, 8.998], [10.275, 6.66, 13.596], [10.01, 0.268, 12.571], [10.223, 14.092, 2.337], [14.405, 0.348, 6.57], [13.886, 4.769, 4.755], [12.277, 0.288, 4.273], [10.663, 10.516, 11.666], [3.789, 11.649, 11.825], [10.93, 3.384, 1.378], [4.14, 7.954, 10.198], [5.994, 12.791, 0.115], [11.997, 10.17, 6.835], [13.463, 2.726, 8.268], [5.258, 9.191, 1.973], [1.241, 12.144, 5.405], [14.407, 10.853, 13.138], [4.638, 4.644, 0.144], [11.12, 7.447, 3.76], [2.592, 12.065, 1.577], [7.999, 5.794, 1.986], [2.391, 6.396, 3.26], [9.317, 10.309, 1.051], [4.494, 11.141, 7.619], [13.967, 7.265, 0.975], [4.81, 4.304, 8.51], [5.786, 0.735, 7.727], [13.688, 0.319, 0.171], [1.488, 8.884, 4.178], [7.287, 9.652, 4.472], [5.166, 13.349, 4.103], [4.428, 7.663, 6.357], [1.772, 5.384, 11.898], [8.633, 2.128, 4.498], [8.182, 5.784, 6.178], [3.193, 1.365, 13.246], [7.878, 9.028, 8.454], [0.603, 0.0, 10.782], [7.138, 9.295, 12.652], [11.619, 6.239, 7.748], [2.127, 1.712, 5.332], [6.705, 1.985, 1.576]]}}, "run_times": ["melt and quench on a learned NEP in LAMMPS, and an anneal on PET-MAD-S 1.6, 6 runs (100 atoms): 686 to 1,038 s each on 4 vCPUs (Intel Xeon).", "r²SCAN+rVV10 relaxation in VASP, 6 runs (100 atoms): 483 to 2,418 s each on 16 vCPUs (AMD EPYC, Intel Xeon).", "r²SCAN response to a field in VASP, 2 runs (100 atoms): 1,969 to 2,316 s each on 16 vCPUs (AMD EPYC).", "r²SCAN+rVV10 force constants in VASP, 2 runs (100 atoms): 620 to 768 s each on 16 vCPUs (AMD EPYC).", "r²SCAN+rVV10 elastic constants in VASP, 6 runs (100 atoms): 798 to 1,278 s each on 16 vCPUs (AMD EPYC, Intel Xeon).", "HSE06 levels in VASP, 4 runs (100 atoms): 149 to 255 s each on 16 vCPUs (AMD EPYC, Intel Xeon).", "r²SCAN optical spectrum in VASP, 4 runs (100 atoms): 328 to 815 s each on 16 vCPUs (AMD EPYC, Intel Xeon).", "r²SCAN response to a field in VASP, with no result, 2 runs: 54 to 55 s each on 16 vCPUs (Intel Xeon)."]}